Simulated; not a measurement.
{"formula": "TlIn2CrBr6", "space_group": "P2_1/c", "property": "orbital make-up of the electronic states", "method": {"name": "r²SCAN+U+rVV10 (U = 1 eV on Cr), with Löwdin's projections of the states", "program": "our DFT code", "known_error": "In our tests on eleven compounds of Cr to Ni, VASP's U, which acts on other orbitals than our DFT code's, gave the d states 1 to 9 points more of the valence edge, in one made the lowest empty state another band's, and moved the d states' centre up by up to 0.4 eV and the anion's p down by up to 0.6 in the five where those were compared, while another choice of orbitals often changes a share by 10 to 60% of itself."}, "notes": ["Our DFT code projects the states on free atoms' orbitals, made orthogonal by Löwdin's method, and our own script averages over energy, so counts and shares are approximate.", "A shell's centre is the mean energy of the middle 80% of its filled states, over all its element's atoms, and its marks are the means around their 10% and 90% points. Its count includes its share of the bonds, so a formally empty shell has one too.", "Energies are from the valence-band top, and states are counted down to −17 eV. A shell may have gaps between its marks, so its centre is a mean and needn't be a level. Weight in a distant band can pull a mark far out, and the centre too.", "The U lowers the filled states of the shell that it acts on and raises the empty ones, so these figures depend on its size.", "The shares of the highest filled and the lowest empty state are means over any states that are degenerate with them. Those within 0.3 eV can differ, since a flatter band nearby can outweigh that state.", "The rest of the states lies in shells that aren't named, such as most elements' outer s, or in no orbital, as between the atoms. Most metals' empty p shells aren't projected on, so their neighbours' counts and shares take in part of that weight.", "These states are calculated without spin–orbit coupling, which would split Br 4p, In 5p and Tl 6p.", "The remaining notes are on the crystal's structure and ground state.", "In our tests on five chlorides and bromides, the gap in r²SCAN with a U was up to 1.5 eV too narrow.", "r²SCAN+U+rVV10 can choose the wrong magnetic order, or give one to a crystal that really has none."], "values": {"filled_shells": {"Tl 6s": {"electrons_per_atom": 1.9, "centre_eV": -4.35, "lower_mark_eV": -5.7, "upper_mark_eV": -1.2}, "Tl 6p": {"electrons_per_atom": 0.9, "centre_eV": null, "lower_mark_eV": null, "upper_mark_eV": -1.3}, "In 5s": {"electrons_per_atom": 1.9, "centre_eV": -2.38, "lower_mark_eV": -5.0, "upper_mark_eV": -0.2}, "In 5p": {"electrons_per_atom": 0.9, "centre_eV": null, "lower_mark_eV": null, "upper_mark_eV": -1.2}, "Cr 3d": {"electrons_per_atom": 4.5, "centre_eV": -2.97, "lower_mark_eV": -4.7, "upper_mark_eV": -1.5}, "Br 4p": {"electrons_per_atom": 5.3, "centre_eV": -2.62, "lower_mark_eV": -4.4, "upper_mark_eV": -1.1}}, "shares_within_0.3_eV_of_the_valence_band_top_percent": {"Br 4p": 46, "In 5s": 42, "In 5p": 4, "Cr 3d": 4, "Tl 6p": 1, "Tl 6s": 1, "the rest": 2}, "shares_within_0.3_eV_of_the_conduction_band_bottom_percent": {"Cr 3d": 53, "Br 4p": 33, "Tl 6p": 4, "In 5s": 3, "In 5p": 2, "the rest": 5}, "shares_of_the_highest_filled_state_percent": {"Br 4p": 46, "In 5s": 43, "In 5p": 4, "Cr 3d": 4, "Tl 6p": 1, "the rest": 2}, "shares_of_the_lowest_empty_state_percent": {"Cr 3d": 55, "Br 4p": 26, "Tl 6p": 6, "In 5p": 5, "In 5s": 2, "the rest": 7}, "other_spins_edge_below_the_valence_band_top_eV": 0.08, "other_spins_edge_above_the_conduction_band_bottom_eV": 1.32, "top_and_bottom_have_opposite_spins": false}, "structure": {"cell": {"a": 6.901, "b": 8.598, "c": 11.736, "beta": 118.09}, "sites": [["Tl", "2a", 0, 0, 0], ["In", "4e", 0.1883, 0.081, 0.7463], ["Cr", "2d", 0.5, 0, 0.5], ["Br", "4e", 0.1636, 0.1468, 0.4731], ["Br", "4e", 0.28, 0.7484, 0.9167], ["Br", "4e", 0.4189, 0.0787, 0.275]], "relaxed_in": "r²SCAN+U+rVV10 (U = 1 eV on Cr)", "starting_structure": "a calculated one from the Alexandria database"}, "ground_state": {"method": "r²SCAN+U+rVV10", "program": "our DFT code", "energy_above_hull_meV_per_atom": 59, "magnetic_order": "ferromagnetic"}, "notes_on_the_results": {"notes": ["Part of Tl 6p lies far down, among the s bands, which pull its lower mark down to −14.9 eV, and can pull its centre too, which comes out at −4.67 eV, so neither is given as a value.", "Part of In 5p lies far down, among the s bands, which pull its lower mark down to −15.0 eV, and can pull its centre too, which comes out at −4.72 eV, so neither is given as a value."]}, "run_times": {"this_property": ["Our DFT code, r²SCAN+U+rVV10 single point with density of states (20 atoms, 36 k-points, 336-point k-mesh for the density of states, spin-polarised): 2.5 min on 16 vCPUs (Intel Xeon)."]}}